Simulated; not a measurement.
{"formula": "Fe2CrBr8", "space_group": "Cm", "property": "relaxed structure and formation energy", "method": {"name": "r²SCAN+U+rVV10 (U = 2.5 eV on Fe and 1 eV on Cr)", "program": "dft", "known_error": "On oxides and halides with a U in our tests, it missed measured formation enthalpies by 0.03 eV per atom and volumes by 2% on average. Its competing phases and elements may have used any of our builds. Put on one zero, their energies agreed within 0.13 meV per atom in nine of ten, but about one magnetic run in fifty ended in another state."}, "notes": ["A learned potential took the relaxation's first steps, and DFT finished it. No distortion of lower symmetry was looked for, except any that an order of spins or orbitals brings, so the crystal may be unstable against one.", "The hull is built from a list of measured and predicted phases of these elements, in the same method. Most of those were relaxed by a learned potential and then loosely by DFT, which in a few left the potential's cell as it was.", "The energies of the metals with a U, and of O₂, F₂ and Cl₂, each have a shift that is fitted to measured formation enthalpies.", "A label such as Fe1 counts that element's sites, in the structure's order.", "The formation energy is relative to Fe's fitted energy, Cr's fitted energy and solid Br₂.", "Our list of phases has no other structure of this formula, so none was compared.", "Its gap is called direct or indirect in the zone of the magnetic cell, which is twice as large as the crystal's primitive cell and folds its bands.", "In our tests on five chlorides and bromides, the gap in r²SCAN with a U was up to 1.5 eV too narrow.", "r²SCAN+U+rVV10 can choose the wrong magnetic order, or give one to a crystal that really has none.", "With a U, an order of the d orbitals can distort a crystal far more than it really does."], "caution": "Some of these results are doubtful; see the notes after them.", "structure": {"cell": {"a": 13.525, "b": 7.598, "c": 6.271, "beta": 90.87}, "sites": [["Fe", "2a", 0, 0, 0], ["Fe", "2a", 0.3347, 0, 0.1891], ["Cr", "2a", 0.164, 0, 0.5899], ["Br", "2a", 0.3238, 0, 0.7984], ["Br", "2a", 0.5012, 0, 0.2956], ["Br", "2a", 0.8367, 0, 0.8998], ["Br", "2a", 0.9979, 0, 0.3806], ["Br", "4b", 0.0886, 0.2352, 0.8324], ["Br", "4b", 0.2329, 0.2344, 0.3599]], "relaxed_in": "r²SCAN+U+rVV10 (U = 2.5 eV on Fe and 1 eV on Cr)", "before_relaxation": {"source": "a calculated one from the Alexandria database", "space_group": "C2/m", "cell": {"a": 14.164, "b": 8.586, "c": 6.31, "beta": 90.79}, "sites": [["Fe", "4i", 0.1608, 0, 0.3973], ["Cr", "2a", 0, 0, 0], ["Br", "4i", 0.152, 0, 0.7796], ["Br", "4i", 0.3187, 0, 0.3196], ["Br", "8j", 0.0729, 0.2106, 0.2288]]}}, "values": {"formation_energy_eV_per_atom": -0.73, "energy_above_hull_meV_per_atom": 100, "band_gap_eV": 1.02, "gap_is_direct": false, "least_direct_gap_eV": 1.05, "density_g_per_cm3": 4.14, "volume_Å3_per_atom": 29.29, "magnetic_order": "antiferromagnetic", "kind_of_order_is_decided_in_this_method": true, "net_moment_μB_per_formula_unit": 0.0, "dimensions_of_bonding": 1, "is_polar": true, "nearest_neighbours_Å": {"Fe–Br": 2.29, "Cr–Br": 2.48}, "neighbours": {"Fe1": "4 Br (1 at 2.29, 1 at 2.39 and 2 at 2.40 Å) [FeBr₄ tetrahedron, angles 96 to 117°]", "Fe2": "4 Br (1 at 2.34, 1 at 2.45 and 2 at 2.50 Å) [FeBr₄ tetrahedron, angles 91 to 114°]", "Cr": "6 Br at 2.48 to 2.59 Å [CrBr₆ octahedron]", "Br1, Br4, Br5 and Br6": "1 Fe at 2.39 to 2.50 Å and 1 Cr at 2.48 to 2.59 Å (Fe–Br–Cr 87 to 124°)", "Br2 and Br3": "1 Fe at 2.29 to 2.34 Å"}, "shortest_distances_of_other_pairs_Å": {"Fe–Cr": 3.42}, "lowest_mixture_of_other_formulas": [{"formula": "CrBr3", "space_group": "R-3", "share_of_atoms": 0.364, "formation_energy_eV_per_atom": -0.996, "structure_is_from": "the Materials Project"}, {"formula": "FeBr3", "space_group": "R-3", "share_of_atoms": 0.364, "formation_energy_eV_per_atom": -0.658, "structure_is_from": "the Materials Project"}, {"formula": "FeBr2", "space_group": "P-3m1", "share_of_atoms": 0.273, "formation_energy_eV_per_atom": -0.838, "structure_is_from": "the Materials Project"}], "energy_above_that_mixture_meV_per_atom": 100}, "notes_on_the_results": {"notes": ["The crystal's relaxation began in space group C2/m with 11 atoms in the primitive cell, and didn't keep that symmetry.", "Through its 4 Br, each Fe shares an edge with 1 Cr, and a corner with 1 Cr. Through its 6 Br, Cr shares edges with 2 Fe, and corners with 2 Fe.", "The strongest bonds, judged by their lengths, form chains, and the shortest contact between those is Br–Br at 3.74 Å.", "Without a learned potential's first steps, DFT ends in a similar structure, which isn't clearly lower.", "Occupations of the d shells' natural orbitals, out of 1 for each spin, with U = 1 eV on Cr and 2.5 eV on Fe: Fe1, majority 1.00 × 5 and minority 0.29 × 2, 0.24, 0.14, 0.10; Fe2, majority 1.00 × 3, 0.99 × 2 and minority 0.95, 0.12, 0.11, 0.09, 0.05; Cr, majority 0.99 × 3, 0.45, 0.44 and minority 0.25, 0.24, 0.08, 0.07 × 2.", "The electrons with a U may settle in several states, and this is the lowest that a search found in this cell. The orbitals with a U have less symmetry than the starting structure, and the atoms were free to follow."]}, "run_times": {"relaxation_and_ground_state": ["The learned potential PET-OMat, first guess at the structure, which DFT may not use (11 atoms): 9 s on 4 vCPUs (AMD EPYC).", "r²SCAN+U+rVV10 single point, 38 runs: from 14 s (11 atoms, 30 k-points, light settings) to 54 s (11 atoms, 24 k-points, spin-polarised) on 4 vCPUs (Intel Xeon), summing to 19 min.", "r²SCAN+U+rVV10 single point, 46 runs (spin-polarised, light settings): from 6 s (22 atoms, 15 k-points) to 45 s (22 atoms, 24 k-points) on 16 vCPUs, summing to 14 min.", "r²SCAN+U+rVV10 search for the lowest filling of the orbitals, 6 runs (spin-polarised, light settings): from 48 s (22 atoms, 4 k-points) to 10 min (11 atoms, 9 k-points) on 4 vCPUs (Intel Xeon), summing to 25 min.", "r²SCAN+U+rVV10 relaxation, 17 runs (spin-polarised): from 7 s (11 atoms, 30 k-points, 2 steps) to 66 s (11 atoms, 120 k-points, 2 steps) on 16 vCPUs, summing to 7.2 min.", "r²SCAN+U+rVV10 single point with band energies, 2 runs (22 atoms, 64 k-points, spin-polarised): 73 s (bands at 43 k-points) and 2.5 min (bands at 51 k-points) on 16 vCPUs (Intel Xeon).", "Together these used 9.5 vCPU-hours."]}}